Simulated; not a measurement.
{"formula": "Ba2ZnGe2O7", "space_group": "P-42_1m", "property": "point defect", "of": {"defect": "La on Ba's site"}, "method": {"name": "HSE06 supercell at one k-point, with the atoms held where r²SCAN left them after a search in PBEsol, and corrected for its size", "program": "VASP 6.6.1, with our DFT code for the band gap and the permittivities, and pydefect 0.10.1 for the correction", "known_error": "Twenty donors' levels were 0.13 eV from measured ones on average, but the eight deeper than 0.1 eV were 0.3 off and the worst 1.2."}, "notes": ["Charges from +1 to −1 were calculated, in a supercell of 48 atoms whose images lie 10.1 Å apart. There, at one mean-value k-point, away from Γ, VASP relaxed eleven defect structures with PBEsol, and then, with r²SCAN, the best at each charge that the defect held. A relaxation stops, often at its first step in the second functional, once it is predicted to gain under 4 meV more in the first or 8 meV in the second, and that gain is counted. One that runs out of steps may have up to 50 meV left. The size correction (after Kumagai and Oba) uses a static permittivity of 7.9 to 9.5 by axis.", "VASP then ran HSE06 on four of the defect's structures and on the perfect cell, with the atoms held. Those are the states that were stable in r²SCAN or might become so, with any other spin that lay lowest in PBEsol but that neither of the two could hold, and the hybrid hasn't tested any other charge. The valence-band top is the perfect cell's highest level, moved by r²SCAN's step from its k-point to the true top, and the gap of 5.0 eV is HSE06's by our DFT code.", "This La has its usual valence at a charge of +1, so at −1 the last electrons may be trapped on the host's atoms beside it. Only the nearest neighbours are listed, so longer bonds may be left out.", "The remaining notes are on the crystal's structure and ground state.", "The gap in r²SCAN is typically 20 to 30% too narrow, by our tests."], "caution": "Some of these results are doubtful; see the notes after them.", "structure": {"cell": {"a": 8.364, "c": 5.574}, "sites": [["Ba", "4e", 0.1652, 0.6652, 0.4924], ["Zn", "2a", 0, 0, 0], ["Ge", "4e", 0.3587, 0.8587, 0.0387], ["O", "2c", 0, 0.5, 0.8421], ["O", "4e", 0.3614, 0.8614, 0.7295], ["O", "8f", 0.0798, 0.183, 0.8134]], "relaxed_in": "r²SCAN", "starting_structure": "a calculated one from the Materials Project"}, "values": {"host_band_gap_eV": 5.04, "stable_charges": null, "transition_levels": [{"charges": "+1/-1", "above_valence_band_eV": null, "below_conduction_band_eV": null}]}, "ground_state": {"method": "r²SCAN", "program": "our DFT code", "energy_above_hull_meV_per_atom": 0, "magnetic_order": "none"}, "notes_on_the_results": {"notes": ["As the Fermi level rises through the gap, the defect's charge seems to go from +1 to −1. (+1/−1) isn't settled: at a charge of 0, the study in r²SCAN, with self-interaction taken out, traps its electron, and the hybrid binds it less than that study does, and by under 0.6 eV if at all, on a structure from that study. Whatever that state's energy, the charges +1 and −1 cross 4.40 eV above the valence-band top and 0.64 eV below the conduction-band bottom, so the donor level is at least that deep. The charge of −1 may not be stable at all, since the state at a charge of 0 may lie lower.", "Counting from the valence-band top, the study from r²SCAN's energies, in the same gap, has (+1/−1) at 4.26 eV.", "At a charge of +1, it has 8 O at 2.45 to 2.86 Å, where Ba had 8 O at 2.67 to 3.00 Å. At a charge of −1, it has 7 O at 2.17 to 2.81 Å, where Ba had 8 O at 2.67 to 3.00 Å (of which 1 O is now 3.25 Å away), and lies 0.3 Å off the site, and one O atom has moved 1.3 Å off its site.", "Where La has a partly filled d or f shell, its levels are less sure, since its structures and spins come from semilocal functionals, and a hybrid too can misplace such a shell. At a charge of −1 the extra electrons spread widely from each of the search's usual starting structures that settled in PBEsol, whose conduction band lies too low. So four distorted starting structures were relaxed again at a k-point where that band lies 0.70 eV higher. The lowest structure that kept those electrons localised was relaxed in r²SCAN at the usual k-point, and kept them there too.", "These further numbers aren't settled. A state at a charge of 0 isn't counted, since a carrier is bound less than in r²SCAN with its self-interaction taken out. If it is counted, then by HSE06's own states, at +1, 0 and −1, the metastable (+1/0) lies 0.01 eV below the conduction-band bottom.", "HSE06 often makes so wide a gap too narrow, by a few tenths of an eV or, in the widest, by over 2 eV, so levels may lie further from one edge or both than is given, and one just inside the true gap may be missed."]}, "run_times": {"this_property": ["Our DFT code, r²SCAN single point (24 atoms, 24 k-points): 20 s on 4 vCPUs (AMD EPYC).", "Our DFT code, HSE06 single point (24 atoms, 16 k-points): 74 s on 16 vCPUs (AMD EPYC).", "Our DFT code, r²SCAN single point with band energies (24 atoms, 54 k-points, bands at 4 k-points): 30 s on 4 vCPUs (AMD EPYC).", "Our DFT code, r²SCAN DFPT Γ-point phonons, permittivity and Born charges with their ground state (24 atoms, 24 k-points, further k-points of its own for the field's response): 79 s on 16 vCPUs (AMD EPYC).", "pydefect, finite-size charge corrections, 21 runs: 2 to 3 s each on 4 vCPUs (AMD EPYC), summing to 52 s.", "Its runs, timed or not, include those on the perfect crystal, and the semilocal search for the defect's structures."]}}